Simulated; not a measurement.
{"formula": "ZrPdIn5", "space_group": "P4/mmm", "property": "relaxed structure and formation energy", "method": {"name": "r²SCAN", "program": "dft", "known_error": "On alloys and other crystals with few anions or none in our tests, it missed measured formation enthalpies by 0.05 eV per atom and volumes by 1.5% on average. Its competing phases and elements may have used any of our builds. Put on one zero, their energies agreed within 0.13 meV per atom in nine of ten, but about one magnetic run in fifty ended in another state."}, "notes": ["A learned potential took the relaxation's first steps, and DFT finished it. No distortion of lower symmetry was looked for, except any that an order of spins or orbitals brings, so the crystal may be unstable against one.", "The hull is built from a list of measured and predicted phases of these elements, in the same method. Most of those were relaxed by a learned potential and then loosely by DFT, which in a few left the potential's cell as it was.", "In our tests the cohesive energies of 22 transition metals missed by 0.4 eV per atom on average, and a compound carries its elements' errors in proportion.", "The states at the Fermi level are averaged over about 0.1 eV.", "A label such as In1 counts that element's sites, in the structure's order.", "The formation energy is relative to ω-Zr (lower in r²SCAN than its usual form), fcc Pd (ferromagnetic in r²SCAN, unlike the real metal; the moments lower that metal by about 10 meV per Pd atom) and tetragonal In.", "Our list of phases has no other structure of this formula, so none was compared."], "values": {"formation_energy_eV_per_atom": -0.346, "energy_above_hull_meV_per_atom": 57, "cohesive_energy_eV_per_atom": 3.46, "band_gap_eV": 0.0, "states_at_fermi_level_per_eV_per_atom": 0.37, "unenhanced_sommerfeld_coefficient_mJ_per_K2_per_mol_of_atoms": 0.88, "density_g_per_cm3": 8.25, "volume_Å3_per_atom": 22.19, "magnetic_order": "none", "dimensions_of_bonding": 3, "is_polar": false, "nearest_neighbours_Å": {"Pd–In": 2.77, "In–In": 3.01, "Zr–In": 3.12}, "neighbours": {"Zr": "12 In (8 at 3.12 and 4 at 3.29 Å)", "Pd": "8 In at 2.77 Å [cube]", "In1": "8 In at 3.12 Å and 4 Zr at 3.29 Å [cuboctahedron]", "In2": "2 Pd at 2.77 Å, 7 In (1 at 3.01, 2 at 3.12 and 4 at 3.29 Å) and 2 Zr at 3.12 Å"}, "shortest_distances_of_other_pairs_Å": {"Zr–Pd": 3.59}, "lowest_mixture_of_other_formulas": [{"formula": "Pd3In7", "space_group": "Im-3m", "share_of_atoms": 0.476, "formation_energy_eV_per_atom": -0.458, "structure_is_from": "the Materials Project"}, {"formula": "Zr2In5", "space_group": "P4/mbm", "share_of_atoms": 0.333, "formation_energy_eV_per_atom": -0.363, "structure_is_by_analogy": true}, {"formula": "ZrIn3", "space_group": "I4/mmm", "share_of_atoms": 0.191, "formation_energy_eV_per_atom": -0.335, "structure_is_from": "the Materials Project"}], "energy_above_that_mixture_meV_per_atom": 57}, "structure": {"cell": {"a": 4.654, "c": 7.171}, "sites": [["Zr", "1a", 0, 0, 0], ["Pd", "1b", 0, 0, 0.5], ["In", "1c", 0.5, 0.5, 0], ["In", "4i", 0, 0.5, 0.2899]], "relaxed_in": "r²SCAN", "before_relaxation": {"source": "a calculated one from the Alexandria database", "space_group": "P4/mmm", "cell": {"a": 4.673, "c": 7.267}, "sites": [["Zr", "1a", 0, 0, 0], ["Pd", "1b", 0, 0, 0.5], ["In", "1c", 0.5, 0.5, 0], ["In", "4i", 0, 0.5, 0.2895]]}}, "notes_on_the_results": {"notes": ["No lower state came from starting with parallel or opposed spins."]}, "run_times": {"relaxation_and_ground_state": ["The learned potential PET-MAD, first guess at the structure, which DFT may not use (7 atoms): 24 s on 4 vCPUs (AMD EPYC).", "r²SCAN single point, 10 runs: from 7 s (7 atoms, 192 k-points, light settings) to 28 s (14 atoms, 96 k-points, spin-polarised, light settings) on 4 vCPUs (AMD EPYC), summing to 2.5 min.", "r²SCAN relaxation (7 atoms, 256 k-points, 4 steps): 15 s on 4 vCPUs (AMD EPYC).", "r²SCAN relaxation (7 atoms, 576 k-points, 4 steps): 9 s on 16 vCPUs (AMD EPYC).", "r²SCAN single point with band energies (7 atoms, 294 k-points, bands at 157 k-points): 12 s on 4 vCPUs (AMD EPYC).", "Together these used 16 vCPU-minutes."]}}